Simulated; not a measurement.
{"formula": "LaNi5Sn", "space_group": "P6_3/mmc", "property": "Mössbauer parameters", "of": {"nucleus": "119Sn"}, "method": {"name": "r²SCAN", "program": "dft", "known_error": "In our tests its isomer shifts missed 27 measured ones by 0.12 mm/s on average, and its splittings were typically a quarter off, and too large for tin(II)."}, "notes": ["The parameters are for atoms at rest. Velocities are for the γ ray of 23.87 keV. The splitting has the sign of eQVzz, for the excited level's tabulated quadrupole moment Q of −132 mb (Stone, IAEA, INDC(NDS)-0833, 2021).", "The hyperfine field rests on the calculated magnetic order, leaves out its orbital and dipolar parts, and isn't given as a value. At Sb in Pd₂MnSb it was 15% too large (Phys. Rev. C 13, OSTI 7362589).", "The isomer shift is against CaSnO₃ or SnO₂, from the density at the nucleus by a straight line that is fitted to the measured shifts of 27 sites. How well it ranks similar crystals hasn't been tested.", "Spin–orbit coupling is left out, which can move the gradients at and beside Sn. In our tests it moved some heavy elements' by next to nothing, and Bi's in Bi₂Se₃ by over half.", "The gradients are those of the magnetic state, whose order, uneven filling of the orbitals or slight distortion can give a site a gradient or an asymmetry that the structure's symmetry forbids.", "The remaining notes are on the crystal's structure and ground state.", "r²SCAN can give a metal moments that are too large, or that the real one lacks, and can choose the wrong order."], "caution": "The crystal's structure or ground state is in some doubt; see the notes after the results.", "structure": {"cell": {"a": 4.919, "c": 19.723}, "sites": [["La", "2a", 0, 0, 0], ["La", "2c", "1/3", "2/3", 0.25], ["Ni", "2b", 0, 0, 0.25], ["Ni", "2d", "1/3", "2/3", 0.75], ["Ni", "4f", "1/3", "2/3", 0.5451], ["Ni", "12k", 0.1665, 0.333, 0.6472], ["Sn", "4f", "1/3", "2/3", 0.0875]], "relaxed_in": "r²SCAN", "starting_structure": "a calculated one from the Materials Project"}, "values": {"sites": {"Sn": {"isomer_shift_mm_per_s": 1.65, "quadrupole_splitting_mm_per_s": 0.89, "Vzz_1e21_V_per_m2": -10.8, "asymmetry": 0, "Vzz_axis": "along c (towards a neighbouring Ni)", "contact_hyperfine_field_T": null}}}, "ground_state": {"method": "r²SCAN", "program": "dft", "energy_above_hull_meV_per_atom": 23, "magnetic_order": "antiferromagnetic", "kind_of_order_is_decided_in_this_method": false}, "notes_on_the_results": {"notes": ["At Sn the calculation gives a contact hyperfine field of size 5.3 T.", "By Löwdin's projections, Sn's valence shell holds 1.41 s and 3.01 p electrons, of which the p orbital along the axis of Vzz holds 1.05 electrons, and the two across it 0.98 each on average. These counts move charge from anions to cations, so they compare only between sites with like neighbours, and to about 0.03 electron. In our tests an imbalance of under 0.2 electron followed the gradient poorly. In a few test crystals an s electron was worth about +3.6 mm/s of shift, and a p electron −0.4.", "The remaining notes are on the crystal's structure and ground state.", "The magnetic order is undecided, since the lowest states are too close to rank with confidence."]}, "run_times": {"this_property": ["r²SCAN single point with electric field gradients, 2 runs (28 atoms, spin-polarised): 2.5 min (243 k-points) and 4.0 min (363 k-points) on 16 vCPUs (AMD EPYC).", "r²SCAN single point (28 atoms, 300 k-points, spin-polarised): 3.4 min on 16 vCPUs (AMD EPYC).", "Together these used 2.6 vCPU-hours."]}}